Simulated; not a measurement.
{"formula": "Li7NbO6", "space_group": "R3", "property": "vacancy", "of": {"defect": "Li vacancy", "site": ["Li", "9b", 0.0151, 0.7278, 0.5645], "charge": 0}, "method": {"name": "r²SCAN supercell, relaxed in a fixed cell", "program": "dft", "known_error": "In 25 pure metals the vacancy's energy was 0.3 eV from the measured one on average and up to 1.1 eV off, and five vacancies other than O's in compounds with a gap were 0.2 to 1.1 eV too low; no alloy or metallic compound was checked, and of magnetic compounds only two oxides, whose O vacancies were 0.3 and 0.9 eV too high."}, "notes": ["It is in a supercell of 112 atoms that repeats every 11.0 Å.", "In the compound the chemical potential of Li is at most its element's, and wherever it is lower, the vacancy costs less by as much.", "Only the neutral defect was calculated, though in a crystal with a gap a charged one may cost less.", "An element's sites are numbered in the order in which the structure lists them.", "The remaining notes are on the crystal's structure and ground state.", "In a wide-gap oxide of Ti, V, Nb, Ta, Mo or W, the gap in r²SCAN is typically 0 to 15% below the measured edge of absorption, by our tests."], "caution": "Some of these results are doubtful; see the notes after them.", "values": {"formation_energy_with_its_atom_put_in_its_element_eV": 4.14, "the_same_with_no_atom_moved_eV": 4.87, "element_as": "bcc Li (space group Im-3m)", "change_of_net_moment_muB": 1.0}, "structure": {"cell": {"a": 5.516, "c": 14.576}, "sites": [["Li", "3a", 0, 0, 0], ["Li", "9b", 0.0065, 0.3886, 0.4619], ["Li", "9b", 0.0151, 0.7278, 0.5645], ["Nb", "3a", 0, 0, 0.3477], ["O", "9b", 0.0486, 0.6771, 0.095], ["O", "9b", 0.0549, 0.3531, 0.932]], "relaxed_in": "r²SCAN", "starting_structure": "a calculated one from the Materials Project"}, "ground_state": {"method": "r²SCAN", "program": "dft", "energy_above_hull_meV_per_atom": 39, "magnetic_order": "none"}, "notes_on_the_results": {"notes": ["Of the sites that DFT relaxed, the cheapest is Li3.", "Relaxing moves the nearest atoms: 4 O by 0.13 Å outwards on average.", "The crystal's gap in r²SCAN is 4.27 eV, and the vacancy leaves 1.0 empty states about 0.3 eV above the valence band.", "Many real oxides, nitrides and halides trap a hole on one or two anions beside a cation's vacancy, and a functional without exact exchange tends to spread it. So such a vacancy's empty levels may lie much deeper in the gap, and nothing here shows that it is a shallow acceptor.", "A learned potential (PET-OMat) gave DFT its first guesses, and found no other low minimum by pushing the atoms around this vacancy. Also relaxed: Li2, 0.13 eV higher (its largest move is O's 0.40 Å and its shortest new contact is Li–Li at 3.43 Å); Li1, 0.20 eV higher (its largest move is Li's 0.92 Å and its shortest new contact is Li–O at 2.03 Å)."]}, "run_times": {"this_property": ["The learned potential PET-OMat, relaxations of a supercell with a vacancy (111 atoms, 3 defect positions): 2.7 min on 16 vCPUs (AMD EPYC).", "r²SCAN relaxation in a fixed cell, 11 runs (9 k-points): from 33 s (111 atoms, 5 steps) to 3.6 min (111 atoms, spin-polarised, 17 steps) on 16 vCPUs (AMD EPYC), summing to 15 min.", "r²SCAN single point, 17 runs (111 atoms, spin-polarised): from 25 s to 73 s (both of those: 9 k-points) on 16 vCPUs (AMD EPYC), summing to 15 min.", "r²SCAN single point, 2 runs (14 atoms): 9 s (72 k-points) and 11 s (128 k-points) on 4 vCPUs (AMD EPYC).", "Together these used 8.7 vCPU-hours.", "Its runs, timed or not, include those on the perfect crystal, but not any shared ones behind its element's energy."]}}